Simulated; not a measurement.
{"formula": "YTe3", "space_group": "Cmcm", "property": "relaxed structure and ground state", "method": {"name": "LAK", "program": "VASP 6.6.1", "in_general": "The crystal is relaxed with density functional theory in VASP, a plane-wave PAW code, using LAK, a meta-GGA functional, with spin. DFT starts from a learned potential's guess (PET-MAD or PET-OMat) where that lies near the starting structure, and from the starting structure too where the guess goes far. A few collinear magnetic orders are tried wherever a moment survives, and the relaxation keeps the starting symmetry unless such an order lowers it. All this is at 0 K, for perfectly ordered crystals, without zero-point energy, spin–orbit coupling, a Hubbard U or long-range dispersion forces. VASP gives the energies, forces and stresses, and our own optimiser moves the atoms and the cell, with the stress corrected for the finite cutoff."}, "structure": {"cell": {"a": 4.379, "b": 27.065, "c": 4.38}, "sites": [["Y", "4c", 0, 0.1723, 0.25], ["Te", "4c", 0, 0.2925, 0.25], ["Te", "4c", 0, 0.5769, 0.25], ["Te", "4c", 0, 0.9231, 0.25]], "relaxed_in": "LAK", "starting_structure": "a calculated one from the Materials Project", "before_relaxation": {"space_group": "Cmcm", "cell": {"a": 4.337, "b": 26.363, "c": 4.338}, "sites": [["Y", "4c", 0, 0.1716, 0.25], ["Te", "4c", 0, 0.2932, 0.25], ["Te", "4c", 0, 0.5756, 0.25], ["Te", "4c", 0, 0.9244, 0.25]]}}, "values": {"volume_Å3_per_atom": 32.44, "density_g_per_cm3": 6.04, "formation_energy_eV_per_atom": -0.909, "band_gap_eV": 0.0, "magnetic_order": "none"}, "notes_on_the_results": {"notes": ["Relaxed YTe₃: space group Cmcm, 8 atoms in the primitive cell, 32.44 Å³ per atom, 6.04 g/cm³", "Neighbours: Y has 9 Te (4 at 3.24, 1 at 3.25 and 4 at 3.39 Å). Te1 has 5 Y (4 at 3.24 and 1 at 3.25 Å). Te2 has 4 Te at 3.10 Å and 2 Y at 3.39 Å. Te3 has 4 Te at 3.10 Å and 2 Y at 3.39 Å.", "The strongest bonds, judged by their lengths, form layers, and the shortest contact between those is Te–Te at 4.70 Å.", "Formation energy: −0.909 eV per atom, from hcp Y (space group P6_3/mmc, ferromagnetic in LAK, unlike the real metal) and trigonal Te (space group P3_121).", "Magnetism: no moments. No lower state came from starting with parallel spins.", "Band gap (LAK): none, so it is a metal. The density of states at the Fermi level, averaged over about 0.1 eV, is 0.19 per eV per atom."]}, "run_times": {"this_calculation": ["VASP, LAK single point, 3 runs (8 atoms, light settings): from 70 s (96 k-points) to 2.7 min (96 k-points, spin-polarised) on 4 vCPUs (AMD EPYC), summing to 5.9 min.", "The learned potential PET-OMat, finite-difference Hessian to precondition DFT's relaxation, 2 runs (8 atoms): 9 to 10 s each on 4 vCPUs.", "VASP, LAK relaxation, 2 runs (8 atoms): 7.3 min (243 k-points, 5 steps) and 9.2 min (96 k-points, 6 steps) on 16 vCPUs (AMD EPYC).", "VASP, LAK single point with band energies (8 atoms, 243 k-points, bands at 114 k-points): 3.9 min on 16 vCPUs (AMD EPYC).", "Together these used 5.9 vCPU-hours."]}}